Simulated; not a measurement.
{"formula": "Pd8Pt3Au", "space_group": "P-1", "property": "magnetic ground state among collinear orders", "method": {"name": "r²SCAN", "program": "dft", "known_error": "On metals with no moment on V to Ni or in an f shell in our tests, it told rightly whether a magnet has a net moment or is an antiferromagnet in 4 of 7, gave moments to 7 of 18 that have no magnetic order, and made weak magnets' moments several times too large. Its competing phases and elements may have used any of our builds. Put on one zero, their energies agreed within 0.13 meV per atom in nine of ten, but about one magnetic run in fifty ended in another state."}, "notes": ["The moments are spins alone, and a site's is that within a sphere whose radius is about 0.4 of its atom's shortest bond.", "A label such as Pd1 counts that element's sites, in the structure's order.", "The values with spin–orbit coupling rest on a further run, with no atom moved and the spins started along c. All the others leave it out.", "The magnetic orders were compared without spin–orbit coupling, which is strong on Pt, and can change which is lowest."], "caution": "Some of these results are doubtful; see the notes after them.", "structure": {"cell": {"a": 4.817, "b": 6.212, "c": 6.819, "alpha": 68.77, "beta": 89.89, "gamma": 75.09}, "sites": [["Pd", "2i", 0.0822, 0.2465, 0.584], ["Pd", "2i", 0.165, 0.5021, 0.1654], ["Pd", "2i", 0.3319, 0.004, 0.3335], ["Pd", "2i", 0.4167, 0.2493, 0.9183], ["Pt", "1a", 0, 0, 0], ["Pt", "2i", 0.2473, 0.7526, 0.7538], ["Au", "1h", 0.5, 0.5, 0.5]], "relaxed_in": "r²SCAN", "starting_structure": "a calculated one from the Alexandria database"}, "values": {"magnetic_order": "ferromagnetic", "kind_of_order_is_decided_in_this_method": true, "net_moment_μB_per_formula_unit": 4.36, "magnetisation_T": 0.28, "site_moments_μB": {"Pd1": 0.35, "Pd2": 0.39, "Pd3": 0.38, "Pd4": 0.38, "Pt1": 0.52, "Pt2": 0.48, "Au": 0.06}, "spin_polarisation_at_fermi_level_percent": -53, "with_spin_orbit": {"sizes_of_spin_moments_μB": {"Pd": 0.2, "Pt": 0.27}, "net_spin_moment_μB_per_formula_unit": 2.35}, "without_it_on_the_same_k_points": {"sizes_of_spin_moments_μB": {"Pd": 0.37, "Pt": 0.49}, "net_spin_moment_μB_per_formula_unit": 4.28}, "list_of_orders": [{"order": "parallel spins", "energy_meV_per_magnetic_atom": 0}, {"order": "no moments", "energy_meV_per_magnetic_atom": 7.0}]}, "ground_state": {"method": "r²SCAN", "program": "dft", "energy_above_hull_meV_per_atom": 17}, "notes_on_the_results": {"notes": ["By their coarse meshes of k-points, the list's energies can be several meV off.", "The polarisation is averaged over about 0.1 eV, and is negative since it favours the minority spin.", "DFT often gives a metal weak moments that the real one lacks, so this one's may not be real.", "This is the lowest state found from 13 collinear starts. The list's distances and energies, per Pd or Pt atom, are from rougher runs with fewer k-points, on the structure relaxed from parallel spins. With the two compared states relaxed and with the full k-points, the best other state lies 6.4 meV per Pd or Pt atom higher."]}}